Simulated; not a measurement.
{"formula": "Ag8SeS2", "space_group": "C2/m", "property": "electric field gradients and quadrupole couplings", "method": {"name": "r²SCAN", "program": "dft", "known_error": "In our tests on 74 crystals, 83 quadrupole couplings of various elements lay typically 10% from the measured ones, and within 25% four times in five, though small ones can be far off."}, "notes": ["The gradients are for atoms at rest. Vzz is the tensor's principal value of largest size. A coupling is the size of eQVzz/h, for the isotope's tabulated quadrupole moment Q (Stone, IAEA, INDC(NDS)-0833, 2021). A site's number counts its element's sites in the structure's order."], "caution": "Some of these results are doubtful; see the notes after them.", "values": {"sites": {"Ag1": {"Vzz_1e21_V_per_m2": -14.8, "asymmetry": 0.06}, "Ag2": {"Vzz_1e21_V_per_m2": 6.5, "asymmetry": 0.53}, "Ag3": {"Vzz_1e21_V_per_m2": -6.55, "asymmetry": 0.43}, "Ag4": {"Vzz_1e21_V_per_m2": 9.21, "asymmetry": 0.97}, "Se": {"Vzz_1e21_V_per_m2": -29.7, "asymmetry": 0.12}, "S": {"Vzz_1e21_V_per_m2": -7.01, "asymmetry": 0.26, "Vzz_axis": "at 86° to its shortest bond (to Ag)", "isotope": "33S", "quadrupole_coupling_size_MHz": 11.8, "highest_NQR_line_MHz": 5.95}}}, "structure": {"cell": {"a": 13.573, "b": 4.64, "c": 7.808, "beta": 117.97}, "sites": [["Ag", "4i", 0.1253, 0, 0.5698], ["Ag", "4i", 0.1926, 0, 0.9932], ["Ag", "4i", 0.3599, 0, 0.8391], ["Ag", "4i", 0.4272, 0, 0.2368], ["Se", "2a", 0, 0, 0], ["S", "4i", 0.3648, 0, 0.5175]], "relaxed_in": "r²SCAN", "starting_structure": "a calculated one from the Alexandria database"}, "ground_state": {"method": "r²SCAN", "program": "dft", "energy_above_hull_meV_per_atom": 85, "magnetic_order": "none"}, "notes_on_the_results": {"notes": ["By Löwdin's projections, S's p orbital along the axis of Vzz holds 1.75 electrons, and the two across it 1.60 each on average. These counts move charge from anions to cations, so they compare only between sites with like neighbours, and to about 0.03 electron. In our tests an imbalance of under 0.2 electron followed the gradient poorly.", "At Ag1, Ag2, Ag3, Ag4 and Se, a coarser mesh of k-points may change the gradient by up to a quarter, or by 0.04 × 10²¹ V/m² where it is small.", "Where the asymmetry is near 1, Vzz's sign and axis say little.", "The remaining notes are on the crystal's structure and ground state.", "Started from a learned potential's guess instead, DFT relaxes the crystal into another form, with space group C2/m and 18.98 Å³ per atom, which is 16 meV per atom lower, and which the energy above the hull doesn't count."]}, "run_times": {"this_property": ["r²SCAN single point with electric field gradients, 2 runs (11 atoms): 17 s (480 k-points) and 29 s (960 k-points) on 16 vCPUs (Intel Xeon).", "r²SCAN single point (11 atoms, 480 k-points): 30 s on 16 vCPUs (Intel Xeon).", "Together these used 20 vCPU-minutes."]}}